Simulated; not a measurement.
{"formula": "Al2Sn2Se5", "space_group": "C2/m", "property": "effective masses", "method": {"name": "r²SCAN+rVV10 without spin–orbit coupling or phonons, as the bare bands' conductivity masses, averaged over each edge's carriers at 300 K", "program": "The DFT code and BoltzTraP2 26.3.1", "known_error": "In our tests against HSE06 with spin–orbit coupling, r²SCAN's mean masses were 8% off for the electrons of 12 semiconductors and 13% off for the holes of nine, which were mostly too light."}, "notes": ["A carrier's mass is the harmonic mean over directions.", "The distance to the next band is the least at one k-point, among the states within 0.1 eV of the edge.", "Spin–orbit coupling on its heavy atoms can change the masses markedly.", "Values are capped at 50 mₑ. A heavier mass is only rough, and the interpolation's noise can make it far too light.", "Coordinates of k are in the reciprocal axes of the conventional cell."], "caution": "The crystal's structure or ground state is in some doubt; see the notes after the results.", "values": {"electron_mass_mₑ": 0.41, "electron_masses_by_direction_mₑ": {"at 9° from a": 0.31, "along b": 0.36, "at 9° from the normal to the ab plane": 0.77}, "electron_density_of_states_mass_mₑ": 0.82, "effective_density_of_conduction_states_at_300_K_per_cm3": 1.9e+19, "conduction_bottom_at": "zone-boundary point k = (0.5, 0.5, −0.5)", "distance_to_the_next_conduction_band_eV": 0.85, "hole_mass_mₑ": 0.9, "hole_masses_by_direction_mₑ": {"along a": 0.4, "along b": 1.3, "normal to the ab plane": "over 50"}, "hole_density_of_states_mass_mₑ": 2.4, "effective_density_of_valence_states_at_300_K_per_cm3": 9.4e+19, "valence_top_at": "zone-boundary point k = (0, 0, 0.5)", "distance_to_the_next_valence_band_eV": 1.08}, "structure": {"cell": {"a": 15.021, "b": 3.971, "c": 9.963, "beta": 118.08}, "sites": [["Al", "4i", 0.2201, 0, 0.6006], ["Sn", "4i", 0.408, 0, 0.0961], ["Se", "2a", 0, 0, 0], ["Se", "4i", 0.2245, 0, 0.8334], ["Se", "4i", 0.3668, 0, 0.5567]], "relaxed_in": "r²SCAN+rVV10", "starting_structure": "a calculated one from the Alexandria database"}, "ground_state": {"method": "r²SCAN+rVV10", "program": "dft", "energy_above_hull_meV_per_atom": 134, "magnetic_order": "none"}, "notes_on_the_results": {"notes": ["Holes, whose edge lies at the zone-boundary point k = (0, 0, 0.5): 0.40 mₑ along a, 1.26 along b and 50 normal to the ab plane, with a harmonic mean of 0.90. Their density-of-states mass, with all bands and valleys, is 2.41 mₑ. At the edge's own wavevector, the next band lies 1.18 eV lower. Among the states within 0.1 eV of the edge, that vertical distance falls to about 1.08 eV.", "The remaining notes are on the crystal's structure and ground state.", "At its size, the gap in r²SCAN+rVV10 is typically 20 to 40% too narrow, by our tests, and can be under half the real one."]}, "run_times": {"this_property": ["r²SCAN+rVV10 single point with band energies, 5 runs (9 atoms, 96 k-points): from 8 s (bands at 64 k-points) to 16 s (bands at 320 k-points) on 16 vCPUs (AMD EPYC), summing to 63 s.", "r²SCAN+rVV10 single point with band energies (9 atoms, 96 k-points, bands at 20 k-points): 14 s on 4 vCPUs (AMD EPYC).", "BoltzTraP2, band interpolation and Boltzmann transport (9 atoms, 3 bands, 586 irreducible k-points): 27 s on 4 vCPUs (AMD EPYC).", "Together these used 20 vCPU-minutes."]}}